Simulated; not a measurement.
{"formula": "BaInGa3", "space_group": "I4mm", "property": "plasma frequency and Fermi velocity", "method": {"name": "r²SCAN", "program": "The DFT code and BoltzTraP2 26.3.1", "known_error": "In our tests on 28 metals, its plasma frequencies missed the measured ones by 13% in the median and were mostly too high, most of all in the magnets Fe and FeSn, at 1.7 and 2.6 times the measured."}, "notes": ["BoltzTraP2 interpolated the bands from 8395 irreducible k-points. The sums over the Fermi surface are at 300 K, without spin–orbit coupling. The plasma frequency is Drude's, unscreened. All electrons are taken to have one mean free path λ, which isn't calculated. Correlations that make electrons heavier are left out."], "structure": {"cell": {"a": 4.708, "c": 11.041}, "sites": [["Ba", "2a", 0, 0, 0], ["In", "2a", 0, 0, 0.3766], ["Ga", "2a", 0, 0, 0.6252], ["Ga", "4b", 0, 0.5, 0.2404]], "relaxed_in": "r²SCAN", "starting_structure": "a calculated one from the Alexandria database"}, "values": {"plasma_frequency_eV": 4.84, "rms_fermi_velocity_1e5_m_per_s": 8.39, "resistivity_times_mean_free_path_1e-16_ohm_m2": 18.8, "lowest_plasma_frequency_eV": 3.64, "highest_plasma_frequency_eV": 5.35, "resistivity_times_mean_free_path_along_best_axis_1e-16_ohm_m2": 15.6, "resistivity_times_mean_free_path_along_worst_axis_1e-16_ohm_m2": 31.4}, "ground_state": {"method": "r²SCAN", "program": "dft", "energy_above_hull_meV_per_atom": 30, "magnetic_order": "none"}, "notes_on_the_results": {"notes": ["The plasma frequency is 5.35 eV in the ab plane and 3.64 along c, with a root mean square of 4.84. On their own k-mesh, these sums have 0.31 states per eV and atom at the Fermi level.", "The resistivity times λ is 15.6 × 10⁻¹⁶ Ω m² in the ab plane and 31.4 along c, with a harmonic mean of 18.8."]}, "run_times": {"this_property": ["r²SCAN single point with band energies, 7 runs (5 atoms, 400 k-points): from 14 s (bands at 66 k-points) to 45 s (bands at 320 k-points) on 4 vCPUs (AMD EPYC), summing to 3.8 min.", "r²SCAN single point with band energies, 5 runs (5 atoms, 400 k-points): from 10 s (bands at 399 k-points) to 50 s (bands at 4,197 k-points) on 16 vCPUs (AMD EPYC), summing to 2.5 min.", "BoltzTraP2, band interpolation and Boltzmann transport, 5 runs (5 atoms, 3 bands): from 8 s (153 irreducible k-points) to 66 s (2,767 irreducible k-points) on 4 vCPUs (AMD EPYC), summing to 1.8 min.", "BoltzTraP2, band interpolation and Boltzmann transport (5 atoms, 3 bands, 8,395 irreducible k-points): 6.0 min on 32 vCPUs (AMD EPYC).", "Together these used 4.2 vCPU-hours."]}}